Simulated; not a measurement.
{"subject": "Diffusion of one Mg adatom on Pt(100)", "series": ["Adatoms on Pt(100), in which the adatom changes", "Mg adatoms on metals' fcc (100) faces, in which the substrate's metal changes"], "substrate": "The cell has Pt₈₀ and one adatom, in 11.10 × 11.10 Å at 90°, and is 23.4 Å high. It was cut from the fcc crystal (a = 3.926 Å in r²SCAN+rVV10), with close-packed rows along x, and its lowest 32 atoms are held. The clean slab was relaxed in each semilocal method, also from one random shake, which found nothing lower by over 0.02 eV. No other reconstruction was tried, whatever the real face does.", "method": {"r²SCAN+rVV10": "Plane-wave PAW in the DFT code, with a cutoff of 570 eV (the middle of a smooth one), 3 × 3 k-points centred on Γ, Gaussian smearing of 0.15 eV extrapolated to zero, and a dipole correction. Sites and saddles were run without spin, unless a test of each found a lower magnetic state. Each site and saddle is converged to 0.03 eV/Å on DFT's own forces, and each saddle's DFT curvature along its path is negative or nearly zero, unless a doubt says otherwise. Forces had an SCF tolerance of 1e-6 eV an atom, which is looser than the default. Each energy had the default, and the program's search for lower electronic states.", "PBEsol": "Converged in the same way at its own lattice constant (-0.2%), with a cutoff of 420 eV. Its points began at r²SCAN+rVV10's, and it had no search of its own for other sites or paths.", "RPBE": "Converged in the same way at its own lattice constant (+1.7%), with a cutoff of 420 eV. Its points began at r²SCAN+rVV10's, and it had no search of its own for other sites or paths.", "search": "The learned potential PET-MAD-S v1.6.0 and then PET-OMAD-S v1.0.0, corrected to this case's 14 r²SCAN+rVV10 points, proposed the structures. From 5 unlike places it found 1 site and traced 1 path between sites, and 2 exchanges with one surface atom, of which DFT followed the lowest if it came within about 0.6 eV of the hops. Every energy here is DFT's, but which sites a saddle joins, and the stability of each point in other directions, rest on that corrected potential.", "left_out": "The energies have no zero-point or thermal part, and no spin–orbit coupling. The cell is neutral, and the surface has no defects but those named."}, "known_errors": ["Against 87 measured barriers on flat faces, mostly of metals, r²SCAN+rVV10's median error is 26% (0.08 eV), more often too high than too low, which misses our mark of 20%. Between cases that share an adatom or a substrate and differ by over 0.1 eV, it has the right order in 169 of 186 pairs, with a mean error of 47% of the mean difference. The measurements have errors too, and those of different laboratories sometimes differ severalfold. On the 67 that all three have, the median errors are 25% in r²SCAN+rVV10, 26% in PBEsol and 19% in RPBE.", "Against 26 measured adsorption energies of metal atoms, nearly all on metals, r²SCAN+rVV10's median error is 26% (0.53 eV; always guessing the measured median gives 15%), and it binds too strongly in 21. That misses our mark of 10%.", "A harder search from other starts, begun on another potential, was made for 24 random cases of this sort. It changed none of 31 barriers by over 0.03 eV, and 2 more had a value in only one of the searches. Rearranged structures are only met by chance, and it met one over 0.1 eV below the usual search's lowest in 1 of those cases. In one its lowest site was 1.6 eV (20%) higher.", "In 15 random cases on flat metals, two more layers with a finer k-mesh and more vacuum changed barriers by a mean of 0.01 eV (2% of their mean size) and at most 0.03 eV, and adsorption energies by a mean of 0.04 eV (1% or less of their mean size) and at most 0.14 eV. In 1 case the larger cell gave no barrier. In one more the two cells' lowest sites were unlike structures, 2.8 eV apart.", "In 11 random cases on flat metals, a wider cell changed barriers by a mean of 0.01 eV (3% of their mean size) and at most 0.07 eV, and adsorption energies by a mean of 0.04 eV (1% of their mean size) and at most 0.11 eV. In one more the two cells' lowest sites were unlike structures, 1.1 eV apart."], "meanings": "An adsorption energy is from the clean slab and the free atom, and is negative where the atom binds. A barrier for hopping is the highest saddle on the lowest route that was found from the adatom's lowest site to a copy of it, less that site's energy. A structure counts as rearranged, and not as a site, if an atom of the slab has left its place, or if the adatom lies over 2 Å below where it would touch the slab from above (by covalent radii). In an exchange the adatom takes a surface atom's place, and that atom becomes the adatom. Its barrier also counts from the lowest site.", "energies_eV": {"barrier for hopping, in the easiest direction": {"r²SCAN+rVV10": 0.8, "PBEsol": 0.763, "RPBE": 0.732}, "barrier for exchange with a surface atom": {"r²SCAN+rVV10": 1.018, "PBEsol": 1.104, "RPBE": 0.749}, "adsorption energy": {"r²SCAN+rVV10": -4.188, "PBEsol": -3.94, "RPBE": -3.25}}, "agreement_between_methods": ["The barrier for hopping spans 0.068 eV among these 3 methods, or 9% of their mean size.", "The adsorption energy spans 0.938 eV among these 3 methods, or 25% of their mean size.", "Of the easiest hop and exchange, the easiest hop is lower in r²SCAN+rVV10 and PBEsol, while the two lie within 0.02 eV in RPBE.", "They agree on the sign of each energy that more than one of them gives."], "rates_per_second": {"about": "At 25, 100, 250 and 400 °C, for crossing one copy of that saddle from the site that its barrier counts from, by transition-state theory with no tunnelling or recrossing. Every method takes r²SCAN+rVV10's prefactors, which treat the adatom alone, on a held slab, as a quantum harmonic oscillator. The prefactors haven't been checked against measurements, and an error of 0.1 eV in a barrier changes a rate 49-fold at 25 °C and 5.6-fold at 400 °C.", "hopping, in the easiest direction": {"prefactor": "5.7e12, 5.6e12, 5.6e12, 5.6e12 (from vibrations of 6.1, 6.1 and 8.6 THz at the site, and 6.1 and 9.5 THz across the saddle)", "r²SCAN+rVV10": "1.7e-1, 8.8e1, 1.1e5, 5.7e6", "PBEsol": "7.2e-1, 2.8e2, 2.5e5, 1.1e7", "RPBE": "2.4e0, 7.3e2, 5.0e5, 1.8e7", "fastest_over_slowest": "14, 8.3, 4.5, 3.2"}, "exchange with a surface atom": {"prefactor": "5.7e12, 5.6e12, 5.6e12, 5.6e12 (assumed to be that for hopping in the easiest direction, so these rates may be tenfold off or more)", "r²SCAN+rVV10": "3.5e-5, 1.0e-1, 8.7e2, 1.3e5", "PBEsol": "1.2e-6, 6.9e-3, 1.3e2, 3.0e4", "RPBE": "1.2e0, 4.3e2, 3.4e5, 1.4e7", "fastest_over_slowest": "1.0e6, 6.2e4, 2.6e3, 4.5e2"}}, "routes_in_r²SCAN+rVV10": {"barrier for hopping, in the easiest direction": "Routes of this height span the whole plane. On the corrected potential one of them has 1 move, of 2.8 Å, and advances by (0.0, 2.8) Å.", "barrier for exchange with a surface atom": "On the corrected potential the Pt atom that is pushed out ends 4.0 Å from where the adatom was."}, "sites_and_saddles_in_r²SCAN+rVV10": {"lowest site": {"place": "a fourfold hollow", "nearest_neighbours_A": "4 Pt at 2.61", "height_over_the_clean_slab's_outermost_atom_A": 1.72, "most_displaced_atom_of_the_slab": "Pt, by 0.08 Å", "adatom's_Bader_charge_e": 1.52, "adatom's_Hirshfeld_moment_muB": 0.0, "change_in_the_work_function_eV": -0.82, "atoms_around_the_adatom_A": "Mg 0.00 0.00 0.00; Pt 1.42 1.42 -1.66; Pt -1.42 1.42 -1.66; Pt 1.42 -1.42 -1.66; Pt -1.42 -1.42 -1.66; Pt 0.00 0.00 -3.58"}, "saddle of the hop": {"energy_over_the_lowest_site_eV": 0.8, "place": "a bridge", "nearest_neighbours_A": "2 Pt at 2.47", "height_over_the_clean_slab's_outermost_atom_A": 2.01, "most_displaced_atom_of_the_slab": "Pt, by 0.09 Å", "adatom's_Bader_charge_e": 1.41, "adatom's_Hirshfeld_moment_muB": 0.0, "change_in_the_work_function_eV": -1.09, "adatom's_rough_share_of_the_motion_along_the_path": 0.95, "atoms_around_the_adatom_A": "Mg 0.00 0.00 0.00; Pt -1.47 0.00 -1.99; Pt 1.47 0.00 -1.99; Pt -1.39 2.77 -1.97; Pt -1.39 -2.77 -1.98; Pt 1.39 2.77 -1.98; Pt 1.39 -2.77 -1.98; Pt 0.00 1.38 -3.91; Pt 0.00 -1.38 -3.91"}, "saddle of the exchange": {"energy_over_the_lowest_site_eV": 1.018, "nearest_neighbours_A": "2 Pt at 2.56, 1 Pt at 2.59, 1 Pt at 2.80", "height_over_the_clean_slab's_outermost_atom_A": 1.36, "most_displaced_atom_of_the_slab": "Pt, by 1.55 Å, with its neighbours 2 Pt at 2.51, 1 Mg at 2.59, 1 Pt at 2.90, 1 Pt at 2.93 Å", "adatom's_Bader_charge_e": 1.53, "adatom's_Hirshfeld_moment_muB": 0.0, "change_in_the_work_function_eV": -0.44, "adatom's_rough_share_of_the_motion_along_the_path": 0.25, "atoms_around_the_adatom_A": "Mg 0.00 0.00 0.00; Pt -1.07 1.91 -1.33; Pt 1.91 -1.07 -1.33; Pt -1.82 -1.82 -0.34; Pt 1.75 1.75 -1.29; Pt 0.33 0.33 -3.11; Pt 0.37 -2.35 -3.16; Pt -2.35 0.37 -3.16"}, "end of the exchange": {"nearest_neighbours_A": "1 Pt at 2.60, 1 Pt at 2.78, 2 Pt at 2.81, 2 Pt at 2.83, 3 Pt at 2.98", "height_over_the_clean_slab's_outermost_atom_A": 0.3, "most_displaced_atom_of_the_slab": "Pt, by 2.66 Å, with its neighbours 3 Pt at 2.59, 1 Mg at 2.60 Å", "place": "in the place of the atom that it pushed out", "adatom's_Bader_charge_e": 1.62, "adatom's_Hirshfeld_moment_muB": 0.0, "change_in_the_work_function_eV": -0.34, "atoms_around_the_adatom_A": "Mg 0.00 0.00 0.00; Pt -1.57 -1.57 1.36; Pt 1.27 1.27 -2.13; Pt -0.09 2.79 -0.31; Pt 2.79 -0.09 -0.30; Pt 1.24 -1.44 -2.10; Pt -1.44 1.24 -2.10; Pt -1.47 -1.47 -2.13; Pt -0.08 -2.97 -0.23; Pt -2.97 -0.08 -0.23; Pt 2.69 2.69 -0.30; Pt 2.69 -2.87 -0.28; Pt -2.87 2.69 -0.28; Pt -0.10 -0.10 -4.13"}}, "clean_surface": {"work_function_eV": {"r²SCAN+rVV10": 5.83, "PBEsol": 5.8, "RPBE": 5.51}, "top_layer's_d_band_centre_from_the_Fermi_level_eV": {"r²SCAN+rVV10": {"Pt": -2.22}}}, "free_atom": {"moment_muB": {"r²SCAN+rVV10": 0.0, "PBEsol": 0.0, "RPBE": 0.0}}, "run_times": ["r²SCAN+rVV10 relaxation of a bulk metal in the DFT code (1 atoms): 10 s on 8 vCPUs (AMD EPYC).", "r²SCAN+rVV10 relaxation of a clean slab (80 atoms): 942 s on 16 vCPUs (AMD EPYC).", "search for sites and paths on the learned potential PET-MAD-S v1.6.0 (81 atoms): 151 s on 8 vCPUs (AMD EPYC).", "r²SCAN+rVV10 single points that steer the search in the DFT code, 2 runs (81 atoms): 19 to 20 s each on one H100.", "search for sites and paths on the learned potential PET-OMAD-S v1.0.0, corrected to the DFT points so far, 2 runs (81 atoms): 147 to 204 s each on 8 vCPUs (AMD EPYC).", "r²SCAN+rVV10 points that settle a minimum, and its search for lower states, in the DFT code, 2 runs (81 atoms): 57 to 59 s each on one H100.", "r²SCAN+rVV10 points that settle a saddle, and its search for lower states, in the DFT code, 2 runs (81 atoms): 69 to 77 s each on one H100.", "r²SCAN+rVV10 single point of a clean slab, with the search for lower states, in the DFT code (80 atoms): 872 s on 16 vCPUs (AMD EPYC).", "r²SCAN+rVV10 states of a free atom in the DFT code (1 atoms): 65 s on 8 vCPUs (AMD EPYC).", "r²SCAN+rVV10 single points for the adatom's vibrations in the DFT code, 2 runs (81 atoms): 27 to 29 s each on one H100.", "PBEsol relaxation of a bulk metal in the DFT code (1 atoms): 7 s on 8 vCPUs (AMD EPYC).", "PBEsol relaxation of a clean slab, 2 runs (80 atoms): 21 to 359 s each on 16 vCPUs (AMD EPYC).", "PBEsol single point of a clean slab, with the search for lower states, in the DFT code (80 atoms): 288 s on 16 vCPUs (AMD EPYC).", "PBEsol states of a free atom in the DFT code (1 atoms): 6 s on 8 vCPUs (AMD EPYC).", "PBEsol points that settle a minimum, and its search for lower states, in the DFT code (81 atoms): 31 s on one H100.", "PBEsol points that settle a saddle, and its search for lower states, in the DFT code, 2 runs (81 atoms): 30 to 38 s each on one H100.", "RPBE relaxation of a bulk metal in the DFT code (1 atoms): 8 s on 8 vCPUs (AMD EPYC).", "RPBE relaxation of a clean slab, 2 runs (80 atoms): 20 to 306 s each on 16 vCPUs (AMD EPYC).", "RPBE single point of a clean slab, with the search for lower states, in the DFT code (80 atoms): 298 s on 16 vCPUs (AMD EPYC).", "RPBE states of a free atom in the DFT code (1 atoms): 7 s on 8 vCPUs (AMD EPYC).", "RPBE points that settle a minimum, and its search for lower states, in the DFT code (81 atoms): 31 s on one H100.", "RPBE points that settle a saddle, and its search for lower states, in the DFT code, 2 runs (81 atoms): 37 to 51 s each on one H100."]}